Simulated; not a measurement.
{"formula": "Ba2SrSn2O7", "space_group": "I4/mmm", "property": "relaxed structure and formation energy", "method": {"name": "r²SCAN", "program": "dft", "known_error": "On oxides and halides in our tests, it missed measured formation enthalpies by 0.07 eV per atom and volumes by 1% on average. Its competing phases and elements may have used any of our builds. Put on one zero, their energies agreed within 0.13 meV per atom in nine of ten, but about one magnetic run in fifty ended in another state."}, "notes": ["A learned potential took the relaxation's first steps, and DFT finished it. No distortion of lower symmetry was looked for, except any that an order of spins or orbitals brings, so the crystal may be unstable against one.", "The values with spin–orbit coupling rest on a further run, with no atom moved. All the others leave it out.", "The hull is built from a list of measured and predicted phases of these elements, in the same method. Most of those were relaxed by a learned potential and then loosely by DFT, which in a few left the potential's cell as it was.", "A label such as O1 counts that element's sites, in the structure's order.", "The formation energy is relative to bcc Ba, fcc Sr (ferromagnetic in r²SCAN, unlike the real metal; the moments lower that metal by about 8 meV per Sr atom), grey Sn and O₂ molecules.", "Our list of phases has no other structure of this formula, so none was compared.", "The gap in r²SCAN is typically 20 to 30% too narrow, by our tests."], "values": {"formation_energy_eV_per_atom": -2.545, "energy_above_hull_meV_per_atom": 15, "cohesive_energy_eV_per_atom": 5.23, "band_gap_eV": 2.87, "gap_is_direct": false, "least_direct_gap_eV": 3.29, "density_g_per_cm3": 6.52, "volume_Å3_per_atom": 15.1, "magnetic_order": "none", "formation_energy_with_spin_orbit_eV_per_atom": -2.541, "band_gap_with_spin_orbit_eV": 2.87, "least_direct_gap_with_spin_orbit_eV": 3.24, "dimensions_of_bonding": 3, "is_polar": false, "nearest_neighbours_Å": {"Sn–O": 2.03, "Ba–O": 2.66, "Sr–O": 2.85}, "neighbours": {"Ba": "9 O (1 at 2.66, 4 at 2.85 and 4 at 2.91 Å)", "Sr": "12 O (8 at 2.85 and 4 at 2.91 Å) [SrO₁₂ cuboctahedron]", "Sn": "6 O (1 at 2.03, 4 at 2.06 and 1 at 2.07 Å) [SnO₆ octahedron]", "O1": "2 Sn at 2.03 Å (180° apart) and 4 Sr at 2.91 Å", "O2": "1 Sn at 2.07 Å and 5 Ba (1 at 2.66 and 4 at 2.91 Å)", "O3": "2 Sn at 2.06 Å (177° apart), 2 Sr at 2.85 Å and 2 Ba at 2.85 Å"}, "shortest_distances_of_other_pairs_Å": {"Ba–Sn": 3.49, "Sr–Sn": 3.55, "Ba–Sr": 3.95}, "lowest_mixture_of_other_formulas": [{"formula": "Ba4Sn3O10", "space_group": "I4/mmm", "share_of_atoms": 0.708, "formation_energy_eV_per_atom": -2.526, "structure_is_by_analogy": true}, {"formula": "Sr2SnO4", "space_group": "P4_2/ncm", "share_of_atoms": 0.292, "formation_energy_eV_per_atom": -2.642, "structure_is_from": "the Materials Project"}], "energy_above_that_mixture_meV_per_atom": 15}, "structure": {"cell": {"a": 4.114, "c": 21.417}, "sites": [["Ba", "4e", 0, 0, 0.1844], ["Sr", "2a", 0, 0, 0], ["Sn", "4e", 0, 0, 0.4052], ["O", "2b", 0, 0, 0.5], ["O", "4e", 0, 0, 0.3087], ["O", "8g", 0, 0.5, 0.0921]], "relaxed_in": "r²SCAN", "before_relaxation": {"source": "a calculated one, made by putting other elements into a structure from the Materials Project or the Crystallography Open Database and relaxing it with the learned potential PET-OMat", "space_group": "I4/mmm", "cell": {"a": 4.175, "c": 21.62}, "sites": [["Ba", "4e", 0, 0, 0.1841], ["Sr", "2a", 0, 0, 0], ["Sn", "4e", 0, 0, 0.405], ["O", "2b", 0, 0, 0.5], ["O", "4e", 0, 0, 0.3082], ["O", "8g", 0, 0.5, 0.0921]]}}, "notes_on_the_results": {"notes": ["Through its 9 O, Ba shares faces with 4 Ba, 1 Sr and 4 Sn, edges with 4 Ba, and corners with 4 Ba, 4 Sr and 1 Sn. Through its 12 O, Sr shares faces with 2 Ba, 4 Sr and 8 Sn, and corners with 8 Ba and 4 Sr. Through its 6 O, Sn shares faces with 4 Ba and 4 Sr, and corners with 1 Ba and 5 Sn (Sn–O–Sn 177 to 180°).", "No moments survive from a start with parallel spins.", "The band gap is indirect, from the zone-boundary point k = (0.5, 0.5, 0) to Γ. The least direct gap lies at Γ. Here k is in the reciprocal axes of the conventional cell."]}, "run_times": {"relaxation_and_ground_state": ["The learned potential PET-MAD, first guess at the structure, which DFT may not use (12 atoms): 15 s on 4 vCPUs (AMD EPYC).", "r²SCAN single point, 3 runs (12 atoms): from 7 s (64 k-points, spin-polarised) to 11 s (243 k-points) on 4 vCPUs (Intel Xeon 6975P-C), summing to 25 s.", "r²SCAN relaxation (12 atoms, 64 k-points, 5 steps): 6 s on 4 vCPUs (AMD EPYC 9R45).", "r²SCAN single point with band energies, 2 runs (12 atoms, 64 k-points): 6 s (bands at 25 k-points) and 17 s (bands at 52 k-points) on 4 vCPUs.", "r²SCAN+SOC single point with band energies (12 atoms, 49 k-points, bands at 11 k-points): 10 s on 4 vCPUs (Intel Xeon 6975P-C).", "Together these used 5.3 vCPU-minutes."]}}